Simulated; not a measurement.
{"formula": "Na3DyY2S6", "space_group": "C2/m", "property": "orbital make-up of the electronic states", "method": {"name": "r²SCAN, with Löwdin's projections of the states", "program": "our DFT code", "known_error": "In our tests on 61 crystals, our DFT code and VASP agreed within 0.05 eV on a centre and 1 point on a share nine times in ten, but another choice of orbitals often changes a share by 10 to 60% of itself, and typically moves a centre by 0.1 eV, or by 0.3 for an early metal's d and 0.7 for a metal's p."}, "notes": ["Our DFT code projects the states on free atoms' orbitals, made orthogonal by Löwdin's method, and our own script averages over energy, so counts and shares are approximate.", "A shell's centre is the mean energy of the middle 80% of its filled states, over all its element's atoms, and its marks are the means around their 10% and 90% points. Its count includes its share of the bonds, so a formally empty shell has one too.", "Energies are from the valence-band top, and states are counted down to −17 eV. A shell may have gaps between its marks, so its centre is a mean and needn't be a level. Weight in a distant band can pull a mark far out, and the centre too.", "The shares of the highest filled and the lowest empty state are means over any states that are degenerate with them. Those within 0.3 eV can differ, since a flatter band nearby can outweigh that state.", "The rest of the states lies in shells that aren't named, such as most elements' outer s, or in no orbital, as between the atoms. Most metals' empty p shells aren't projected on, so their neighbours' counts and shares take in part of that weight.", "The d shells of Dy and Y are wide enough to take in part of the neighbours' states, so their weight in the filled states can be too high.", "The remaining notes are on the crystal's structure and ground state.", "Dy is calculated as trivalent, with its 4f electrons held in the core, so their moment and levels are left out. Its PAW file is pslibrary's, regenerated with an added f projector that was set by agreement with VASP.", "The gap in r²SCAN is usually too narrow, but the 4f levels that are left out, above all Pr's and Tb's, can really lie inside a wide gap, and make the real one narrower still."], "structure": {"cell": {"a": 6.882, "b": 11.922, "c": 7.003, "beta": 109.12}, "sites": [["Na", "2a", 0, 0, 0], ["Na", "4g", 0, 0.3333, 0], ["Dy", "2d", 0, 0.5, 0.5], ["Y", "4h", 0, 0.1666, 0.5], ["S", "4i", 0.2432, 0, 0.7285], ["S", "8j", 0.2426, 0.3335, 0.7284]], "relaxed_in": "r²SCAN", "starting_structure": "a calculated one from the Alexandria database"}, "values": {"filled_shells": {"Dy 5d": {"electrons_per_atom": 1.8, "centre_eV": null, "lower_mark_eV": null, "upper_mark_eV": -1.2}, "Y 4d": {"electrons_per_atom": 1.7, "centre_eV": null, "lower_mark_eV": null, "upper_mark_eV": -1.1}, "S 3p": {"electrons_per_atom": 4.9, "centre_eV": -1.52, "lower_mark_eV": -2.7, "upper_mark_eV": -0.5}}, "shares_within_0.3_eV_of_the_valence_band_top_percent": {"S 3p": 96, "Y 4d": 1, "Dy 5d": 1, "the rest": 2}, "shares_within_0.3_eV_of_the_conduction_band_bottom_percent": {"Y 4d": 54, "Dy 5d": 25, "S 3p": 9, "the rest": 12}, "shares_of_the_highest_filled_state_percent": {"S 3p": 99, "the rest": 1}, "shares_of_the_lowest_empty_state_percent": {"Y 4d": 55, "Dy 5d": 26, "S 3p": 8, "the rest": 12}}, "ground_state": {"method": "r²SCAN", "program": "our DFT code", "energy_above_hull_meV_per_atom": 0, "magnetic_order_without_4f_moments": "none"}, "notes_on_the_results": {"notes": ["Part of Dy 5d lies far down, among the s bands, which pull its lower mark down to −11.2 eV, and can pull its centre too, which comes out at −2.96 eV, so neither is given as a value.", "Part of Y 4d lies far down, among the s bands, which pull its lower mark down to −11.2 eV, and can pull its centre too, which comes out at −2.87 eV, so neither is given as a value."]}, "run_times": {"this_property": ["Our DFT code, r²SCAN single point with density of states (12 atoms, 100 k-points, 900-point k-mesh for the density of states): 26 s on 16 vCPUs (Intel Xeon)."]}}